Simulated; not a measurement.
{"formula": "C4H4Li2O6", "space_group": "P2_1/c", "property": "Bader charges", "method": {"name": "r²SCAN+rVV10, with Bader's analysis of the density", "program": "our DFT code", "known_error": "In our tests on over 100 crystals, our DFT code's and VASP's mean charges of an element differed by 0.01 e in the median, and by about 0.3 e at most, in perchlorates, where our DFT code's match a calculation with all the electrons."}, "notes": ["Sites are numbered by element in the order of the structure's list, and are given only where an element's atoms differ by 0.05 e or more.", "A Bader charge is not an oxidation state: in a salt it's usually smaller, and in an alloy it also counts how the atoms share the space.", "Our own script averages the atoms' charges, and gives any maximum of the density on a bond between two like atoms of a non-metal or metalloid to those atoms.", "The remaining notes are on the crystal's structure and ground state.", "The gap in r²SCAN+rVV10 is typically 20 to 30% too narrow, by our tests."], "values": {"mean_charges_e": {"Li": 0.9, "H": 0.36, "C": 1.13, "O": -1.29}, "charges_of_unlike_sites_e": {"H1": 0.09, "H2": 0.61, "H3": 0.08, "H4": 0.64, "C1": 1.74, "C2": 0.49, "C3": 0.54, "C4": 1.75, "O1": -1.35, "O2": -1.31, "O3": -1.19, "O4": -1.24, "O5": -1.32, "O6": -1.34}, "mean_basin_volumes_Å3": {"Li": 3.1, "H": 3.7, "C": 5.3, "O": 15.9}}, "structure": {"cell": {"a": 12.058, "b": 4.973, "c": 9.207, "beta": 90.51}, "sites": [["Li", "4e", 0.0541, 0.0633, 0.3029], ["Li", "4e", 0.427, 0.692, 0.2565], ["H", "4e", 0.15, 0.2178, 0.5498], ["H", "4e", 0.1633, 0.7456, 0.651], ["H", "4e", 0.3, 0.2253, 0.8842], ["H", "4e", 0.338, 0.6971, 1.0014], ["C", "4e", 0.1067, 0.5711, 0.4241], ["C", "4e", 0.1794, 0.0766, 0.0344], ["C", "4e", 0.2987, 0.0854, 0.9759], ["C", "4e", 0.3729, 0.1983, 0.0969], ["O", "4e", 0.079, 0.0517, 0.8088], ["O", "4e", 0.0812, 0.6922, 0.9544], ["O", "4e", 0.1761, 0.5557, 0.671], ["O", "4e", 0.3325, 0.6673, 0.4233], ["O", "4e", 0.3659, 0.0524, 0.6194], ["O", "4e", 0.4332, 0.0416, 0.1697]], "relaxed_in": "r²SCAN+rVV10", "starting_structure": "a measured one from the Crystallography Open Database"}, "ground_state": {"method": "r²SCAN+rVV10", "program": "our DFT code", "energy_above_hull_meV_per_atom": 128, "magnetic_order": "none"}, "run_times": {"this_property": ["Our DFT code, r²SCAN+rVV10 single point with Bader charges (64 atoms, 72 k-points): 44 s on 16 vCPUs (Intel Xeon)."]}}